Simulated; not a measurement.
{"formula": "Tl2PbMgO6", "space_group": "R3", "property": "refractive index and optical absorption", "method": {"name": "r²SCAN by independent particles, moved to HSE06's gap, without excitons, local fields, phonons or spin–orbit coupling", "program": "dft", "known_error": "In our tests on 54 crystals with direct gaps over 1.2 eV, it missed the refractive index measured below the gap by 3% on average, while Abbe numbers were about a quarter too high, and absorption near the edge was often only half the measured."}, "notes": ["The onsets share the error of HSE06's gap. In our tests on 150 semiconductors to which it gave 1 to 4 eV, HSE06 missed the measured gap by 0.3 eV on average, and was up to about 1 eV too narrow in ionic ones."], "caution": "Some of these results are doubtful; see the notes after them.", "structure": {"cell": {"a": 5.595, "c": 14.542}, "sites": [["Tl", "3a", 0, 0, 0], ["Tl", "3a", 0, 0, 0.4967], ["Pb", "3a", 0, 0, 0.2202], ["Mg", "3a", 0, 0, 0.7195], ["O", "9b", 0.0499, 0.3524, 0.786], ["O", "9b", 0.0558, 0.6909, 0.2884]], "relaxed_in": "r²SCAN", "starting_structure": "a calculated one from the Alexandria database"}, "values": {"refractive_index_at_long_wavelengths": 2.36, "electronic_permittivity": 5.56, "refractive_index_at_589_nm": 2.68, "refractive_index_at_589_nm_by_polarisation": {"across c": 2.74, "along c": 2.55}, "birefringence_at_long_wavelengths": 0.106, "birefringence_at_589_nm": 0.197, "abbe_number": null, "onset_of_direct_absorption_at_1_per_μm_eV": 1.74, "onset_above_band_gap_eV": 0.45, "onset_of_direct_absorption_at_10_per_μm_eV": 2.49, "direct_absorption_at_589_nm_per_μm": 5.4, "efficiency_of_an_ideal_solar_cell_0.5_μm_thick_by_direct_absorption_percent": 21.9}, "ground_state": {"method": "r²SCAN", "program": "dft", "energy_above_hull_meV_per_atom": 22, "magnetic_order": "none"}, "notes_on_the_results": {"notes": ["Every transition is moved up by 0.79 eV, which makes the least direct gap 1.31 eV, as in HSE06. The band gap in HSE06 is 1.29 eV, and without phonons nothing is absorbed between the two.", "The transition across r²SCAN's least direct gap, at Γ, is weak: its Kane energy 2|p|²/m is 0.08 eV, as a mean over polarisations (0.11 across c and 0.00 along c). That is summed over the 2 transitions within about 0.03 eV of the lowest. The first transition at that point whose mean Kane energy is 1 eV or more lies 0.50 eV higher.", "Direct absorption that is under 1 per μm, but can still matter in a thick piece, begins at the least direct gap of 1.31 eV.", "The polarisations' onsets lie close together: their spread, from where one reaches 1 per μm to where all do, is 0.05 eV.", "Up to 8 eV, the mean ε₂, smoothed by 0.1 eV, has a peak of 5.3 at 5.3 eV.", "Light of 589 nm lies above the direct gap, so the index there is the real part of a complex one, which we haven't tested and which can change fast with the wavelength. The mean index doesn't rise from 656 nm to 486, where it is 2.64 and 2.56, so it has no Abbe number.", "Sunlight (AM1.5G) offers 36.0 mA/cm² above the band gap of 1.29 eV, of which a film 500 nm thick on a mirror, with no reflection at its front, absorbs 24.2. With only the radiative loss of a perfect absorber with that gap, a film's efficiency would be 21.9%. That is as uncertain as the absorption near the edge.", "The shift exceeds the gap that it corrects, so the strength of the absorption near the edge is uncertain. If p, d or f levels of Tl and Pb form a band edge, spin–orbit coupling mixes them, which can brighten a weak or forbidden transition, though not one that parity forbids.", "The remaining notes are on the crystal's structure and ground state.", "In r²SCAN, a gap as narrow as this crystal's is often half the real one, or less."]}, "run_times": {"this_property": ["HSE06 single point with band energies (10 atoms, 5×5×5 k-mesh, bands at 4 k-points): 45 s on 16 vCPUs (Intel Xeon).", "r²SCAN single point with independent-particle optics (10 atoms, 320 k-points, 73 bands, k·p interpolation between the k-points): 63 s on 4 vCPUs (Intel Xeon).", "r²SCAN single point with independent-particle optics (10 atoms, 320 k-points, 1 k-point for the optics, 14 empty bands): 22 s on 4 vCPUs (Intel Xeon).", "Together these used 18 vCPU-minutes."]}}